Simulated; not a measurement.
{"guest": "In", "face": "Ir(111)", "about": "In in place of Ir, from the face inwards. That bears on whether it gathers at the face of a growing film of Ir, or is buried in it. The face was cut from the crystal with a = 3.86 Å.", "method": "Plane-wave PAW DFT in VASP 6.6.1, with its usual datasets at 450 eV. rev-vdW-DF2 made the structures, from the proposals of the learned potential PET-MAD. RPBE, BEEF-vdW and r²SCAN+rVV10 are single points on those, with all lengths scaled to each one's own lattice. The face is an ideal one, in a small cell with no other defect, and energies are electronic unless they say otherwise. The slab is Ir54, 11.1 Å thick with its lowest 18 atoms held, in a cell of 0.58 nm² by 24.6 Å. Its k-mesh is 3×3 for structures and 4×4 shifted for energies, which are extrapolated from a Gaussian smearing of 0.2 eV, and have a dipole correction. The slab's runs have no spin, and each state was tested for a magnet from one start in rev-vdW-DF2. Against rev-vdW-DF2's, lengths are +0.7% in RPBE, +0.6% in BEEF-vdW, -0.4% in r²SCAN+rVV10. The guest is counted from InH3 less 3/2 H2, in the gas, and the atom that it replaces from solid Ir.", "search": "One Ir atom was replaced in each of 3 of its planes. At each site, PET-MAD relaxed 32 starts up to 1.5 Å off the site, and DFT the lowest one or two that stayed within 2.4 Å of it and left the other atoms on theirs. Any structure in which whole planes of the film had slid was set aside, even if lower, since these values are for the unfaulted film. The guest may be lower between the atoms, on top of the face, or where a neighbour has filled the site, none of which is sought here, and nor is any barrier.", "known_errors": ["Our check against measurements, mostly quoted ones, had only lone atoms in pure metals, with no halogen and only two on a lattice site. It added the interstitials' zero-point energies. For the deepest H's energy against the enthalpy of solution in the bulk, in 14 cases (H), rev-vdW-DF2 was off by a mean 0.11 eV (24% of their mean size), and by 21% in the changes between them, which met our mark. The first figure is 42% in RPBE, 52% in BEEF-vdW and 23% in r²SCAN+rVV10. For the face's state against the deepest, beside the enthalpy of segregation, in 15 cases (C, S, Si and H), rev-vdW-DF2 was off by a mean 0.29 eV (23% of their mean size), and by 56% in the changes between them, which missed our mark. The first figure is 25% in RPBE, 25% in BEEF-vdW and 30% in r²SCAN+rVV10. Those on a lattice site were off by 0.70 eV (50%) and 0.75 eV (79%), against measurements that we had marked beforehand as weak.", "In random samples, the differences between a case's states and tops moved by a mean 0.01 eV (1% of their mean size) and at most 0.10 eV, in 174 cases, with two more k-points each way in rev-vdW-DF2. Lone atoms' formation energies then moved by a mean 0.01 eV (1% of their mean size) and at most 0.14 eV, in 171 cases. The Bader charges' grid wasn't tested.", "Our DFT code, a second code with its own datasets, differed on the energies between states and tops by a mean 0.02 eV (1% of their mean size) and at most 0.14 eV, in 122 cases, and in r²SCAN+rVV10 by a mean 0.02 eV (1% of their mean size) and at most 0.15 eV, in 122 cases. It didn't repeat the formation energies.", "On lattice sites, a larger slab moved those differences in rev-vdW-DF2 by a mean 0.11 eV (13% of their mean size) and at most 0.53 eV, in 18 cases, and the formation energies by a mean 0.09 eV (5% of their mean size) and at most 0.59 eV, in 20 cases.", "Between the atoms, a larger slab moved those differences in rev-vdW-DF2 by a mean 0.08 eV (4% of their mean size) and at most 0.37 eV, in 9 cases, and the formation energies by a mean 0.05 eV (4% of their mean size) and at most 0.20 eV, in 9 cases.", "With three times the starts, on the same potential, 1 of 119 states and 1 of 15 tops were new or over 0.05 eV lower."], "sites": [{"site_under_the_outermost_atoms_Å": 0.0, "the_guest_lies": "in the site", "formation_energy_eV": {"rev-vdW-DF2": -3.43, "RPBE": -2.87, "BEEF-vdW": -3.23, "r²SCAN+rVV10": -3.57, "range": "0.70 eV, 21% of their mean size", "signs": "agree"}, "energy_over_that_at_4.4_Å_eV": {"rev-vdW-DF2": -2.15, "RPBE": -2.04, "BEEF-vdW": -2.01, "r²SCAN+rVV10": -2.13, "range": "0.14 eV, 7% of their mean size", "signs": "agree"}, "in_rev-vdW-DF2": {"move_off_the_site_Å": 0.6, "height_over_the_clean_face's_outermost_atoms_Å": 0.6, "nearest_neighbours_Å": {"Ir": [2.85, 2.85, 2.85, 2.85, 2.85, 2.85, 3.18, 3.18, 3.18]}, "bader_charge_e": 0.69, "largest_move_of_a_film_atom_Å": 0.05, "it_and_its_neighbours_Å": "In 0.00 0.00 0.60; Ir -1.40 -2.40 0.00; Ir -1.38 2.41 0.00; Ir -2.78 -0.01 0.00; Ir 1.38 2.41 0.00; Ir 1.40 -2.41 0.00; Ir 2.78 -0.01 0.00; Ir 0.00 -1.55 -2.17; Ir -1.34 0.78 -2.17; Ir 1.34 0.78 -2.17"}}, {"site_under_the_outermost_atoms_Å": 2.2, "the_guest_lies": "in the site", "formation_energy_eV": {"rev-vdW-DF2": -1.55, "RPBE": -1.11, "BEEF-vdW": -1.51, "r²SCAN+rVV10": -1.77, "range": "0.66 eV, 44% of their mean size", "signs": "agree"}, "energy_over_that_at_4.4_Å_eV": {"rev-vdW-DF2": -0.26, "RPBE": -0.29, "BEEF-vdW": -0.29, "r²SCAN+rVV10": -0.33, "range": "0.07 eV, 24% of their mean size", "signs": "agree"}, "in_rev-vdW-DF2": {"move_off_the_site_Å": 0.06, "height_over_the_clean_face's_outermost_atoms_Å": -2.12, "nearest_neighbours_Å": {"Ir": [2.76, 2.76, 2.76, 2.76, 2.76, 2.76, 2.76, 2.76, 2.76, 2.8, 2.8, 2.81]}, "bader_charge_e": 0.94, "largest_move_of_a_film_atom_Å": 0.12, "it_and_its_neighbours_Å": "In 0.00 0.00 -2.12; Ir -1.38 2.39 -2.17; Ir -2.75 0.00 -2.17; Ir 1.38 -2.39 -2.17; Ir 2.76 0.00 -2.17; Ir 1.38 2.39 -2.17; Ir -1.38 -2.39 -2.17; Ir -1.43 -0.83 0.09; Ir 0.00 1.65 0.09; Ir 1.43 -0.83 0.09; Ir 1.39 0.80 -4.43; Ir 0.00 -1.60 -4.43; Ir -1.39 0.80 -4.43"}}, {"site_under_the_outermost_atoms_Å": 4.4, "the_guest_lies": "in the site", "formation_energy_eV": {"rev-vdW-DF2": -1.28, "RPBE": -0.82, "BEEF-vdW": -1.22, "r²SCAN+rVV10": -1.44, "range": "0.62 eV, 52% of their mean size", "signs": "agree"}, "in_rev-vdW-DF2": {"move_off_the_site_Å": 0.02, "height_over_the_clean_face's_outermost_atoms_Å": -4.38, "nearest_neighbours_Å": {"Ir": [2.77, 2.77, 2.77, 2.77, 2.77, 2.77, 2.79, 2.79, 2.79, 2.79, 2.79, 2.79]}, "bader_charge_e": 0.88, "largest_move_of_a_film_atom_Å": 0.1, "it_and_its_neighbours_Å": "In 0.00 0.00 -4.38; Ir -1.38 -2.39 -4.38; Ir 2.77 0.00 -4.38; Ir 1.38 2.40 -4.38; Ir 1.38 -2.39 -4.38; Ir -2.77 0.00 -4.38; Ir -1.38 2.40 -4.38; Ir -1.39 0.80 -6.66; Ir 0.00 -1.60 -6.66; Ir 1.39 0.80 -6.66; Ir 1.38 -0.80 -2.08; Ir 0.00 1.59 -2.08; Ir -1.38 -0.80 -2.08"}}], "run_times": ["rev-vdW-DF2 single points on a crystal at several volumes in VASP (1 atoms): 359 s on 16 vCPUs (AMD EPYC).", "RPBE single points on a crystal at several volumes in VASP (1 atoms): 35 s on 16 vCPUs (AMD EPYC).", "BEEF-vdW single points on a crystal at several volumes in VASP (1 atoms): 226 s on 16 vCPUs (Intel Xeon).", "r²SCAN+rVV10 single points on a crystal at several volumes in VASP (1 atoms): 80 s on 16 vCPUs (AMD EPYC).", "a search with the learned potential PET-MAD, 4 runs (54 atoms): 44 to 62 s each on 16 vCPUs (AMD EPYC).", "rev-vdW-DF2 relaxation of a slab in VASP, with the learned potential PET-MAD choosing the steps, 5 runs (54 atoms): 878 to 1,317 s each on 16 vCPUs (AMD EPYC).", "rev-vdW-DF2 single point on a slab in VASP, with Bader's charges by critic2, 4 runs (54 atoms): 385 to 815 s each on 16 vCPUs (AMD EPYC).", "RPBE, BEEF-vdW and r²SCAN+rVV10 single points on a slab in VASP, 4 runs (54 atoms): 1,868 to 3,655 s each on 16 vCPUs (AMD EPYC, Intel Xeon).", "rev-vdW-DF2 test for spin in VASP, 4 runs (54 atoms): 1,408 to 1,790 s each on 16 vCPUs (AMD EPYC, Intel Xeon).", "rev-vdW-DF2 relaxation of a molecule, and its single points in four functionals, in VASP, 2 runs (2 to 4 atoms): 132 to 344 s each on 16 vCPUs (AMD EPYC)."]}